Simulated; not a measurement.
{"subject": "a clean grain boundary", "material": "MgO (rock salt)", "boundary": "Σ13 (320)[001] symmetric tilt boundary", "method": "Plane-wave PAW DFT in our DFT code, at 0 K, without vibrations or spin–orbit coupling. The cell is a periodic bicrystal of 104 atoms, with two equivalent boundaries about 16 Å apart. r²SCAN relaxed its atoms (to 0.01 eV/Å, from a shaken start in place of the program's test for saddles) and its third vector, with the other two held at r²SCAN's bulk lattice. The boundary's energy is the bicrystal's excess over the perfect crystal, on the same k-points in the plane. The work of separation is the energy to part one boundary into two faces in the same repeat, so it has no plastic work and no larger reconstruction. The faces are as the cut leaves them, and may keep part of the boundary. r²SCAN relaxed the faces on a coarser mesh, and their energy is on the bicrystal's. The values in HSE06 and PBEsol are single points on r²SCAN's structures, scaled evenly to each method's own bulk volume. The bicrystal's mesh has 15 k-points (8 in HSE06), a Gaussian smearing of 0.01 eV is extrapolated to none, and the smooth cutoff's middle is 540 eV in r²SCAN, 510 eV in HSE06 and 510 eV in PBEsol. The search for lower electronic states was on for these energies.", "search": "Potentials only proposed the structures. 1,565 trials, many with annealing, varied the grains' slide and the boundary's number of atoms, in repeats of up to 2 coincidence cells, at the crystal's own composition. Most ran on the learned potential NEP89, and the learned potential PET-MAD ranked the best. The first two searches, which were independent, ended on the same energy. r²SCAN relaxed 5 candidates, and this is the lowest that ended soundly, or the simplest within 0.003 J/m² plus 0.7% of it. The cut is the weakest that the potential found among 49 flat and wavy ones.", "lab_check": "Too few measurements could be compared to pass or fail our energies of oxides' boundaries. The mean error of r²SCAN was 0.83 J/m² for 2 loosely measured polycrystals, MgO and Al₂O₃ (45% of their size). Two or three ordered boundaries stood for each.", "our_tests": "These are of samples from all our crystals. Of 62 boundaries searched again, about three times as long and from other seeds, 4 fell by 3 to 5% in energy and no other by over 1%. In 30, grains 1.7 times as thick changed the energy by 1.3% on average (at most 6.5%), and the excess volume by 0.03 Å (10% of its mean). Relaxing 13 again, with no symmetry and the program's own tolerances and test for saddles, left 12 within 0.5%, while one grain of the other transformed. On six, VASP's r²SCAN was within 3% of our DFT code's in the work of separation, and in the energy within 4%, or 0.003 J/m² for a twin of 0.02.", "doubts": ["Its work of separation is an upper bound, as a larger repeat or a further search may find a weaker cut."], "geometry": {"relation": "The upper grain is the lower one turned by 180° about the boundary's normal.", "disorientation_deg": 22.6, "lower_grain's_directions": {"x": "[001]", "y": "[2-30]"}, "r²SCAN_lattice_constants_A": [4.204, 4.204, 4.204], "in_series": ["symmetric tilt about [001], at 67.4° (the tilt angle, which is 0° on (100))"]}, "boundary_energy_J_m2": {"r²SCAN": 1.803, "HSE06": 1.755, "PBEsol": 1.697}, "work_of_separation_J_m2": {"r²SCAN": 1.6, "HSE06": 1.38, "PBEsol": 1.49}, "agreement": "The methods agree on the sign of the boundary's energy, and span 6% of r²SCAN's value. The methods agree on the sign of the work of separation, and span 14% of r²SCAN's value.", "r²SCAN_plain_faces": {"about": "r²SCAN relaxed the perfect crystal's slab, 14 Å thick or more and in its smallest repeat, at the flat cut on this plane that the potential found weakest. Where the grains' planes differ, it's the mean of their two slabs. Those faces may be polar, and then lie far above the reconstructed ones that a real crystal would have. The work to those faces is the work of that cleaving less the boundary's energy.", "work_of_cleaving_the_perfect_crystal_J_m2": 4.17, "work_of_separation_to_those_faces_J_m2": 2.37}, "r²SCAN_form": {"about": "A bond joins unlike atoms within 2.63 Å, so any between like atoms go uncounted. An atom is disturbed if its nearest shells, of twelve or more atoms, lie, as a root mean square, over a tenth of the shortest bond from their places in either grain. A hole's radius is the distance from its middle to the nearest nucleus. Counts are for one boundary.", "excess_volume_A3_per_A2": 0.51, "repeat_in_coincidence_cells": 1, "repeat's_area_A2": 31.9, "the_boundary's_plane_is": "no mirror or glide plane", "disturbed_atoms_per_nm2": 62.8, "net_bonds_missing_per_nm2": 12.6, "bonds_cut_in_separation_per_nm2": 18.8, "shortest_distances_A": {"bicrystal": {"Mg–Mg": 2.75, "Mg–O": 1.93, "O–O": 2.77}, "bulk": {"Mg–Mg": 2.97, "Mg–O": 2.1, "O–O": 2.97}}, "roomiest_hole's_radius_A": {"bicrystal": 2.2, "bulk": 1.82}}, "r²SCAN_sites": {"about": "The 12 most disturbed of the boundary's unlike sites, and then the bulk's.", "columns": ["element", "height_over_the_boundary_A", "in_each_repeat", "bonds", "shortest_bond_A", "mean_bond_A", "voronoi_volume_A3", "bader_charge_e"], "rows": [["Mg", 1.19, 1, 5, 1.94, 2.02, 10.2, 1.72], ["O", 1.17, 1, 5, 1.93, 2.01, 10.1, -1.72], ["Mg", -1.63, 1, 5, 1.97, 2.04, 10.4, 1.72], ["O", -1.6, 1, 5, 1.96, 2.03, 10.3, -1.72], ["Mg", -0.49, 1, 5, 2.08, 2.14, 12.0, 1.75], ["O", -0.47, 1, 5, 2.1, 2.14, 12.2, -1.74], ["Mg", 2.1, 1, 5, 1.93, 2.06, 10.6, 1.74], ["O", 2.07, 1, 5, 1.94, 2.06, 10.8, -1.74], ["O", -0.28, 1, 6, 1.98, 2.08, 9.0, -1.75], ["Mg", -0.28, 1, 6, 1.95, 2.08, 8.9, 1.74], ["Mg", -2.28, 1, 6, 1.96, 2.15, 10.0, 1.75], ["Mg", 1.23, 1, 6, 2.1, 2.16, 10.2, 1.75], ["Mg", "bulk", null, 6, 2.1, 2.1, 9.3, 1.74], ["O", "bulk", null, 6, 2.1, 2.1, 9.3, -1.74]]}, "band_edges_eV": {"about": "The bicrystal's levels are of its sampled k-points alone, which can miss their extremes by tenths of an eV, and a level within about 0.05 eV of an edge can't be told from it. The grains' edges are the perfect crystal's, aligned by the potentials at the atoms in their middles, and where the grains differ, the edge nearer to midgap is taken, and their offset alone narrows the cell's gap. A level beyond its edge, or a gap wider than the crystal's, comes from that sampling or the thin grains, and means only that no level was found in the gap there.", "r²SCAN": {"gap": 4.34, "the_perfect_crystal's_gap": 5.69, "highest_filled_level_over_the_valence_edge": 0.32, "lowest_empty_level_over_the_conduction_edge": -1.03}, "HSE06": {"gap": 5.28, "the_perfect_crystal's_gap": 6.55, "highest_filled_level_over_the_valence_edge": 0.26, "lowest_empty_level_over_the_conduction_edge": -1.01}, "PBEsol": {"gap": 3.52, "the_perfect_crystal's_gap": 4.62, "highest_filled_level_over_the_valence_edge": 0.29, "lowest_empty_level_over_the_conduction_edge": -0.8}}, "r²SCAN_other_forms": [{"repeat_in_coincidence_cells": 1, "boundary_energy_J_m2": 1.815, "excess_volume_A3_per_A2": 0.44}, {"repeat_in_coincidence_cells": 2, "boundary_energy_J_m2": 2.167, "excess_volume_A3_per_A2": 0.51}], "r²SCAN_structure": {"about": "The relaxed bicrystal, in Cartesian Å. One boundary lies at z = 15.67, and the other at about 0.", "cell": [[4.204, 0.0, 0.0], [2.102, 7.578, 0.0], [2.102, 1.265, 31.34]], "atoms": ["O 3.15 3.55 0.39", "Mg 1.05 3.53 0.39", "O 3.15 6.48 0.58", "Mg 5.25 6.43 0.60", "O 1.05 2.02 1.71", "Mg 3.15 2.04 1.74", "O 5.25 4.89 1.99", "Mg 3.15 4.89 1.99", "Mg 1.05 0.18 2.39", "O 3.15 0.18 2.42", "Mg 5.25 3.18 3.32", "O 3.15 3.20 3.33", "O 3.15 6.11 3.71", "Mg 5.25 6.11 3.71", "O 1.05 1.44 4.45", "Mg 3.15 1.44 4.46", "O 5.25 4.39 4.98", "Mg 3.15 4.39 4.98", "Mg 3.15 7.28 5.51", "O 5.25 7.27 5.51", "Mg 5.25 2.61 6.17", "O 3.15 2.62 6.18", "O 3.15 5.55 6.70", "Mg 5.25 5.55 6.70", "Mg 3.15 0.87 7.33", "O 1.05 0.87 7.33", "O 5.25 3.79 7.89", "Mg 3.15 3.79 7.89", "O 5.25 6.71 8.45", "Mg 3.15 6.71 8.46", "Mg 5.25 2.03 9.08", "O 3.15 2.03 9.08", "O 3.15 4.96 9.60", "Mg 5.25 4.96 9.61", "O 3.15 7.88 10.27", "Mg 5.25 7.87 10.27", "Mg 3.15 3.19 10.80", "O 5.25 3.19 10.80", "Mg 3.15 6.13 11.32", "O 5.25 6.14 11.33", "Mg 5.25 1.47 12.07", "O 3.15 1.47 12.07", "O 3.15 4.38 12.45", "Mg 5.25 4.40 12.46", "O 3.15 7.40 13.37", "Mg 5.25 7.40 13.39", "Mg 3.15 2.69 13.79", "O 5.25 2.69 13.79", "Mg 3.15 5.54 14.04", "O 5.25 5.56 14.08", "Mg 5.25 1.15 15.18", "O 3.15 1.10 15.20", "Mg 5.25 4.05 15.39", "O 3.15 4.03 15.39", "O 5.25 5.36 16.84", "Mg 3.15 5.35 16.86", "Mg 3.15 2.44 16.91", "O 5.25 2.45 16.91", "O 3.15 7.08 17.74", "Mg 5.25 7.05 17.77", "Mg 5.25 4.12 18.37", "O 3.15 4.10 18.38", "Mg 5.25 1.24 18.74", "O 3.15 1.24 18.75", "Mg 3.15 5.90 19.56", "O 5.25 5.90 19.56", "O 5.25 2.94 20.03", "Mg 3.15 2.94 20.03", "O 7.36 7.65 20.64", "Mg 5.25 7.64 20.65", "Mg 5.25 4.71 21.25", "O 3.15 4.71 21.25", "O 3.15 1.79 21.78", "Mg 5.25 1.79 21.78", "Mg 3.15 6.47 22.41", "O 5.25 6.47 22.42", "O 5.25 3.54 22.97", "Mg 3.15 3.54 22.97", "O 7.36 8.21 23.56", "Mg 5.25 8.21 23.56", "Mg 5.25 5.30 24.15", "O 3.15 5.30 24.16", "O 3.15 2.37 24.70", "Mg 5.25 2.37 24.71", "Mg 7.36 7.05 25.34", "O 5.25 7.05 25.34", "O 5.25 4.13 25.87", "Mg 3.15 4.13 25.87", "Mg 3.15 1.20 26.48", "O 5.25 1.20 26.48", "Mg 5.25 5.90 27.09", "O 3.15 5.90 27.09", "O 3.15 2.94 27.56", "Mg 5.25 2.94 27.56", "O 5.25 7.60 28.37", "Mg 7.36 7.60 28.38", "O 5.25 4.74 28.74", "Mg 3.15 4.72 28.75", "Mg 3.15 1.79 29.35", "O 5.25 1.76 29.38", "O 7.36 6.40 30.21", "Mg 5.25 6.40 30.22", "Mg 5.25 3.50 30.26", "O 3.15 3.48 30.29"]}, "run_times": ["search for the boundary's low forms, on the learned potential NEP89 (in LAMMPS) and the learned potential PET-MAD, 2 runs: 1,090 to 1,176 s each on 16 vCPUs (AMD EPYC, Intel Xeon).", "r²SCAN relaxation of the bulk, in our DFT code (2 atoms): 5 s on 16 vCPUs (AMD EPYC).", "r²SCAN relaxation of one form of the boundary, with single points of it and of the perfect crystal, in our DFT code, 5 runs (104 to 212 atoms): 82 to 801 s each on 16 vCPUs (AMD EPYC, Intel Xeon).", "r²SCAN single points of the bicrystal and the perfect crystal, in our DFT code, 2 runs (104 atoms): 183 to 260 s each on 16 vCPUs (Intel Xeon).", "search for the weakest cut, on the learned potential PET-MAD (104 atoms): 86 s on 16 vCPUs (AMD EPYC).", "r²SCAN relaxation and single point of the cleaved cell, in our DFT code, 2 runs (50 to 104 atoms): 35 to 351 s each on 16 vCPUs (AMD EPYC, Intel Xeon).", "HSE06 relaxation of the bulk, in our DFT code (2 atoms): 25 s on 16 vCPUs (AMD EPYC).", "HSE06 single points of the bicrystal and the perfect crystal, in our DFT code (104 atoms): 64 s on one H100.", "HSE06 single point of the cleaved cell, in our DFT code (104 atoms): 39 s on one H100.", "PBEsol relaxation of the bulk, in our DFT code (2 atoms): 5 s on 16 vCPUs (AMD EPYC).", "PBEsol single points of the bicrystal and the perfect crystal, in our DFT code (104 atoms): 204 s on 16 vCPUs (Intel Xeon).", "PBEsol single point of the cleaved cell, in our DFT code (104 atoms): 112 s on 16 vCPUs (AMD EPYC).", "r²SCAN single points of the bicrystal and the perfect crystal, in our DFT code (212 atoms): 26 s on one H100.", "search for the perfect crystal's weakest flat cut, on the learned potential PET-MAD (50 atoms): 21 s on 8 vCPUs (AMD EPYC)."]}